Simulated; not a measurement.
{"formula": "AgCd2AlS4", "space_group": "I-42m", "property": "point defect", "of": {"defect": "Si on Al's site"}, "method": {"name": "HSE06 supercell at one k-point, with the atoms held where r²SCAN left them after a search in PBEsol, and corrected for its size", "program": "VASP 6.6.1, with our DFT code for the band gap and the permittivities, and pydefect 0.10.1 for the correction"}, "notes": ["Charges from +1 to −1 were calculated, in a supercell of 48 atoms whose images lie 10.7 Å apart. There, at one mean-value k-point, away from Γ, VASP relaxed eleven defect structures with PBEsol, and then, with r²SCAN, the best at each charge that the defect held. A relaxation stops, often at its first step in the second functional, once it is predicted to gain under 4 meV more in the first or 8 meV in the second, and that gain is counted. One that runs out of steps may have up to 50 meV left. The size correction (after Kumagai and Oba) uses a static permittivity of 8.3 to 8.6 by axis.", "Only the nearest neighbours are listed, so longer bonds may be left out.", "The remaining notes are on the crystal's structure and ground state.", "r²SCAN puts Cu's and Ag's filled d levels too high, so such a compound's gap is typically 0.6 to 1.1 eV too narrow, and can close."], "caution": "Some of these results are doubtful; see the notes after them.", "structure": {"cell": {"a": 5.818, "c": 10.997}, "sites": [["Ag", "2a", 0, 0, 0], ["Cd", "4d", 0, 0.5, 0.25], ["Al", "2b", 0, 0, 0.5], ["S", "8i", 0.2271, 0.2271, 0.3843]], "relaxed_in": "r²SCAN", "starting_structure": "a calculated one, made by putting other elements into a structure from the Materials Project or the Crystallography Open Database and relaxing it with the learned potential PET-OMat"}, "values": {"host_band_gap_eV": 2.47, "stable_charges": [1, 0], "transition_levels": [{"charges": "+1/0", "above_valence_band_eV": 2.43, "below_conduction_band_eV": 0.04, "kind": "shallow donor"}]}, "ground_state": {"method": "r²SCAN", "program": "our DFT code", "energy_above_hull_meV_per_atom": 0, "magnetic_order": "none"}, "notes_on_the_results": {"notes": ["VASP then ran HSE06 on two of the defect's structures and on the perfect cell, with the atoms held. Those are the states that were stable in r²SCAN or might become so, and the hybrid hasn't tested any other charge. The valence-band top is the perfect cell's highest level, moved by r²SCAN's step from its k-point to the true top, and the gap of 2.5 eV is HSE06's by our DFT code.", "As the Fermi level rises through the gap, the defect's charge goes from +1 to 0. (+1/0) is shallow: no deeper state of its electron was found, and a hydrogen-like model with a calculated band mass of 0.21 free-electron masses binds it by roughly 0.04 eV. No negative state was found to be stable in the gap.", "Counting from the valence-band top, the study from r²SCAN's energies, in the same gap, has (+1/0) shallow, about 0.04 eV from the conduction-band bottom by a hydrogen-like model.", "At a charge of +1, it has 4 S at 2.15 Å, where Al had 4 S at 2.26 Å.", "In HSE06 some of the charge is in a band at a charge of 0, so that state is left out.", "These further numbers aren't settled. A state at a charge of 0 isn't counted, since some of the charge is in a band. If it is counted, then by HSE06's own states, at +1 and 0, (+1/0) lies 0.47 eV inside the conduction band. The energy of so spread an electron depends on the cell. At its one k-point, the perfect crystal's lowest empty level lies 0.89 eV above the conduction-band bottom, and the electron gains up to 0.12 eV by exchange with itself.", "A shallow level's depth isn't the hybrid's own, since the model takes its mass and permittivity from the study in r²SCAN. HSE06 often makes so wide a gap too narrow, by a few tenths of an eV or, in the widest, by over 2 eV, so levels may lie further from one edge or both than is given, and one just inside the true gap may be missed."], "on_the_method": {"known_error": "Twenty donors' levels were 0.13 eV from measured ones on average, but the eight deeper than 0.1 eV were 0.3 off and the worst 1.2."}}, "run_times": {"this_property": ["Our DFT code, r²SCAN single point (8 atoms, 75 k-points): 7 s on 4 vCPUs (AMD EPYC).", "Our DFT code, HSE06 single point with band energies (8 atoms, 75 k-points, bands at 2 k-points): 58 s on 16 vCPUs (AMD EPYC).", "Our DFT code, r²SCAN single point with band energies (8 atoms, 5×5×5 k-mesh, bands at 4 k-points): 8 s on 4 vCPUs (AMD EPYC).", "Our DFT code, r²SCAN DFPT Γ-point phonons, permittivity and Born charges with their ground state (8 atoms, 75 k-points, further k-points of its own for the field's response): 75 s on 4 vCPUs (Intel Xeon 6975P-C).", "pydefect, finite-size charge corrections, 12 runs: 2 s each on 4 vCPUs (AMD EPYC), summing to 24 s.", "Its runs, timed or not, include those on the perfect crystal, and the semilocal search for the defect's structures."]}}